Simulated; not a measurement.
{"formula": "HfTiZn3", "space_group": "Cmcm", "property": "electric field gradients and quadrupole couplings", "method": {"name": "r²SCAN", "program": "dft", "known_error": "In our tests on 74 crystals, none a known magnet or with a U, 83 quadrupole couplings lay typically 10% from the measured ones, but small ones can be far off, and in four salts with nearly degenerate d orbitals Fe's Mössbauer splittings were mostly 1.6 to 3 times too large."}, "notes": ["The gradients are for atoms at rest. Vzz is the tensor's principal value of largest size. A coupling is the size of eQVzz/h, for the isotope's tabulated quadrupole moment Q (Stone, IAEA, INDC(NDS)-0833, 2021). A site's number counts its element's sites in the structure's order.", "Spin–orbit coupling is left out, which can move the gradients at and beside Hf. In our tests it moved some heavy elements' by next to nothing, and Bi's in Bi₂Se₃ by over half.", "The gradients are those of the magnetic state, whose order, uneven filling of the orbitals or slight distortion can give a site a gradient or an asymmetry that the structure's symmetry forbids. Where it makes a site's atoms differ, the largest is given. An NQR line leaves out the hyperfine field of that order, which would split it.", "The remaining notes are on the crystal's structure and ground state.", "r²SCAN can give a metal moments that are too large, or that the real one lacks, and can choose the wrong order."], "caution": "Some of these results are doubtful; see the notes after them.", "structure": {"cell": {"a": 3.062, "b": 25.247, "c": 4.195}, "sites": [["Hf", "4c", 0, 0.0751, 0.25], ["Ti", "4c", 0, 0.7818, 0.25], ["Zn", "4c", 0, 0.3763, 0.25], ["Zn", "4c", 0, 0.4754, 0.25], ["Zn", "4c", 0, 0.6766, 0.25]], "relaxed_in": "r²SCAN", "starting_structure": "a calculated one from the Alexandria database"}, "values": {"sites": {"Hf": {"Vzz_1e21_V_per_m2": -30.7, "asymmetry": 0.17, "isotope": "177Hf", "quadrupole_coupling_size_MHz": 2498, "highest_NQR_line_MHz": 534}, "Ti": {"Vzz_1e21_V_per_m2": -2.21, "asymmetry": 0.58, "isotope": "49Ti", "quadrupole_coupling_size_MHz": 13.2, "highest_NQR_line_MHz": 2.73}, "Zn1": {"Vzz_1e21_V_per_m2": 4.3, "asymmetry": 0.43, "Vzz_axis": "along a", "isotope": "67Zn", "quadrupole_coupling_size_MHz": 12.7, "highest_NQR_line_MHz": 3.68}, "Zn2": {"Vzz_1e21_V_per_m2": 5.65, "asymmetry": 0.18, "Vzz_axis": "along a", "isotope": "67Zn", "quadrupole_coupling_size_MHz": 16.7, "highest_NQR_line_MHz": 4.96}, "Zn3": {"Vzz_1e21_V_per_m2": 6.67, "asymmetry": 0.24, "Vzz_axis": "along a", "isotope": "67Zn", "quadrupole_coupling_size_MHz": 19.7, "highest_NQR_line_MHz": 5.84}}}, "ground_state": {"method": "r²SCAN", "program": "dft", "energy_above_hull_meV_per_atom": 52, "magnetic_order": "ferromagnetic", "kind_of_order_is_decided_in_this_method": false}, "notes_on_the_results": {"notes": ["At Hf and Ti, a coarser mesh of k-points may change the gradient by up to a quarter, or by 0.04 × 10²¹ V/m² where it is small.", "The remaining notes are on the crystal's structure and ground state.", "The magnetic order is undecided, since the lowest states are too close to rank with confidence."]}, "run_times": {"this_property": ["r²SCAN single point with electric field gradients, 2 runs (10 atoms, spin-polarised): 97 s (1,875 k-points) and 2.3 min (2,880 k-points) on 16 vCPUs (AMD EPYC)."]}}